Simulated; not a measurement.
{"formula": "Nb3SIBr6", "space_group": "P3m1", "property": "band gap", "method": {"name": "HSE06, without phonons or spin–orbit coupling, but for the values that name the coupling", "program": "dft", "known_error": "We have no test on such crystals, and in our tests on other compounds of early transition metals HSE06 was usually wider than the measured gap, mostly an edge of absorption, by 0.4 to 1.0 eV."}, "notes": ["The change that spin–orbit coupling makes to the gap is from HSE06 made self-consistent with it.", "Coordinates of k are in the reciprocal axes of the conventional cell."], "structure": {"cell": {"a": 7.209, "c": 6.353}, "sites": [["Nb", "3d", 0.133, 0.867, 0], ["S", "1a", 0, 0, 0.2734], ["I", "1b", "1/3", "2/3", 0.7482], ["Br", "3d", 0.5016, 0.4984, 0.2224], ["Br", "3d", 0.8325, 0.1675, 0.735]], "relaxed_in": "r²SCAN+rVV10", "starting_structure": "a calculated one, made by putting other elements into a structure from the Materials Project or the Crystallography Open Database and relaxing it with the learned potential PET-OMat"}, "values": {"band_gap_eV": 1.58, "gap_type": "direct", "valence_top_at": "M", "conduction_bottom_at": "M", "least_direct_gap_eV": 1.58, "band_gap_with_spin_orbit_eV": 1.58, "least_direct_gap_with_spin_orbit_eV": 1.58}, "ground_state": {"method": "r²SCAN+rVV10", "program": "dft", "energy_above_hull_meV_per_atom": 3, "band_gap_eV": 0.93, "band_gap_with_spin_orbit_eV": 0.93, "magnetic_order": "none"}, "notes_on_the_results": {"notes": ["The valence bands are as high at a point near k = (0.4, 0, 0.07), to within 0.01 eV."]}, "run_times": {"this_property": ["HSE06 single point with band energies, 2 runs (11 atoms): 16 s (18 k-points, bands at 2 k-points) and 41 s (80 k-points, bands at 6 k-points) on 16 vCPUs (AMD EPYC).", "HSE06+SOC single point with band energies (11 atoms, 18 k-points, bands at 2 k-points): 1.7 min on 16 vCPUs (AMD EPYC).", "Together these used 42 vCPU-minutes."]}}